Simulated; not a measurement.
{"formula": "Ag2Sc2NpSe6", "space_group": "C2/m", "property": "Mössbauer parameters", "of": {"nucleus": "237Np"}, "method": {"name": "r²SCAN+rVV10", "program": "dft", "known_error": "In our tests its isomer shifts missed 6 measured ones by 6 mm/s on average, of a range of 92."}, "notes": ["The parameters are for atoms at rest. They are calculated with harder PAW data than usual. Velocities are for the γ ray of 59.54 keV. The coupling is eQVzz, for the ground level's tabulated quadrupole moment Q of +3886 mb (Stone, IAEA, INDC(NDS)-0833, 2021).", "The isomer shift is against NpAl₂, from the density at the nucleus by a straight line that is fitted to the measured shifts of 6 sites. So few sites, of which only one is in a metal, make the known error itself unsure. The one of Np(VI) was missed by 16 mm/s when it was left out of the fit. We haven't compared this nucleus's calculated couplings with measured ones.", "Spin–orbit coupling is left out, which can move the gradients at and beside Np. In our tests it moved some heavy elements' by next to nothing, and Bi's in Bi₂Se₃ by over half.", "The gradients are those of the magnetic state, whose order, uneven filling of the orbitals or slight distortion can give a site a gradient or an asymmetry that the structure's symmetry forbids.", "The remaining notes are on the crystal's structure and ground state.", "A partly filled 5f shell has several states in r²SCAN, and a calculation can end in one that is up to 0.1 eV per atom above the lowest, with another gap and another ranking of the magnetic orders.", "The ground state's moments on neptunium are the spins alone, without the orbital moments that spin–orbit coupling brings. The real moments on neptunium, and their order, may be quite different, or they may vanish.", "r²SCAN puts the filled 5f levels of neptunium too high and the empty ones too low, so the real gap may be much wider than r²SCAN's.", "r²SCAN+rVV10 can choose the wrong magnetic order, or give one to a crystal that really has none."], "values": {"sites": {"Np": {"isomer_shift_mm_per_s": 1, "quadrupole_coupling_mm_per_s": null}}}, "structure": {"cell": {"a": 6.849, "b": 11.987, "c": 6.685, "beta": 102.45}, "sites": [["Ag", "4g", 0, 0.1229, 0], ["Sc", "4h", 0, 0.3325, 0.5], ["Np", "2c", 0, 0, 0.5], ["Se", "4i", 0.2995, 0, 0.2676], ["Se", "8j", 0.2218, 0.1739, 0.7327]], "relaxed_in": "r²SCAN+rVV10", "starting_structure": "a calculated one from the Alexandria database"}, "ground_state": {"method": "r²SCAN+rVV10", "program": "dft", "energy_above_hull_meV_per_atom": 39, "magnetic_order": "antiferromagnetic"}, "notes_on_the_results": {"notes": ["At Np the calculation gives a quadrupole coupling eQVzz of +32.32 mm/s, from Vzz = +16.5 at 62° to its shortest bond (to Se) and η = 0.18, with Vzz in 10²¹ V/m².", "No quadrupole coupling is given as a value, since the f shell may be partly filled, and this calculation can't be relied on for which of its orbitals are filled.", "No hyperfine field is given, since at Np it usually comes mostly from the 5f electrons' orbital moment, which needs spin–orbit coupling."]}, "run_times": {"this_property": ["r²SCAN+rVV10 single point with electric field gradients (22 atoms, 96 k-points, spin-polarised, 800 eV cutoff): 19 min on 16 vCPUs (Intel Xeon)."]}}